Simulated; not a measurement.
{"material": "amorphous La₃₉Hf₃₃Zr₂₈ oxynitride with 43% N", "nominal_atomic_percent": {"Hf": 13.28, "La": 15.69, "N": 25.7, "O": 34.07, "Zr": 11.26}, "how_its_cells_were_made": "The learned potential PET-MAD-S 1.6 cooled 6 melts of about 99 atoms (starting temperature 4400 to 4500 K) at 96 to 98 K/ps, with its pressure corrected to DFT's, to 45% of their starting temperature, and then to 300 K in a few ps. VASP, in r²SCAN+rVV10 without spin, then relaxed each glass's atoms and volume at 0 K. Springs kept the hot anions from pairing. So fast a quench leaves more disorder than a real glass has, and the composition may really crystallise or unmix.", "cell": "Number 5 of 6. One cell's values scatter about the glass's.", "atoms_in_the_cell": {"Hf": 14, "La": 16, "N": 26, "O": 35, "Zr": 11}, "structure": {"method": "A learned potential's quench, last relaxed in r²SCAN+rVV10 by our DFT code.", "cubic_cell_side_angstrom": 11.542, "positions_angstrom": {"Hf": [[4.54, 2.68, 0.07], [10.44, 5.24, 1.72], [3.19, 9.58, 10.55], [9.79, 1.04, 1.11], [0.38, 7.22, 11.02], [3.46, 1.48, 5.18], [5.58, 9.77, 5.48], [10.1, 9.58, 9.41], [6.02, 0.89, 2.87], [7.95, 3.26, 1.4], [1.73, 6.62, 2.64], [3.13, 6.19, 11.27], [8.17, 8.41, 6.62], [2.06, 9.92, 7.55]], "La": [[1.23, 3.3, 0.43], [10.01, 2.96, 9.81], [2.87, 3.81, 8.39], [0.53, 9.95, 1.65], [4.31, 4.36, 3.24], [8.81, 8.53, 0.88], [8.73, 10.62, 3.77], [4.76, 8.45, 1.86], [3.51, 6.92, 6.07], [0.09, 1.25, 4.77], [6.64, 3.52, 8.78], [11.11, 8.0, 4.8], [7.62, 2.52, 5.19], [5.79, 8.26, 9.19], [8.4, 0.27, 7.51], [6.79, 11.38, 10.93]], "N": [[6.89, 7.34, 1.87], [8.58, 7.83, 4.78], [1.06, 5.6, 0.82], [2.61, 5.67, 4.2], [7.79, 5.03, 10.45], [5.08, 0.89, 1.1], [3.45, 8.75, 8.71], [7.95, 4.74, 5.49], [8.37, 8.45, 9.96], [11.47, 5.89, 3.44], [2.23, 8.08, 0.17], [1.46, 8.13, 6.72], [8.8, 2.89, 7.82], [1.93, 5.24, 6.92], [5.14, 2.1, 4.23], [10.27, 3.23, 1.15], [5.16, 5.0, 7.56], [6.05, 8.07, 6.64], [1.46, 8.54, 3.41], [10.03, 6.53, 0.13], [2.36, 0.54, 3.62], [8.41, 5.07, 2.26], [7.87, 1.72, 2.74], [5.08, 9.58, 11.19], [4.02, 10.97, 6.17], [5.92, 3.9, 1.07]], "O": [[1.99, 2.9, 4.98], [10.98, 7.63, 9.2], [5.27, 1.86, 9.83], [0.57, 10.5, 8.88], [1.65, 6.13, 9.7], [3.55, 1.98, 7.18], [3.7, 6.19, 1.71], [1.21, 10.8, 5.77], [9.22, 11.38, 9.6], [9.69, 9.5, 7.4], [1.99, 10.94, 0.08], [4.24, 8.73, 4.41], [8.5, 10.94, 1.12], [0.86, 2.49, 9.44], [6.27, 10.79, 8.64], [11.3, 0.89, 11.4], [10.76, 0.35, 2.72], [8.26, 1.95, 11.35], [10.18, 9.09, 2.76], [10.81, 3.44, 5.56], [3.33, 10.21, 2.26], [3.39, 4.2, 10.76], [9.38, 0.72, 5.33], [10.99, 9.16, 11.31], [6.23, 10.57, 3.6], [11.0, 6.09, 6.24], [2.74, 1.62, 11.19], [7.52, 10.27, 5.93], [3.15, 2.84, 1.75], [8.23, 6.48, 7.63], [6.34, 1.56, 7.15], [3.02, 11.39, 9.04], [5.72, 5.99, 4.45], [10.45, 5.06, 8.72], [5.09, 6.6, 10.9]], "Zr": [[9.1, 6.45, 9.69], [6.49, 5.91, 6.42], [0.67, 6.58, 7.84], [7.6, 6.38, 3.61], [3.09, 0.55, 1.58], [0.96, 4.72, 5.14], [2.6, 10.05, 4.28], [4.79, 0.51, 8.0], [1.32, 0.59, 10.02], [9.6, 4.58, 6.77], [6.62, 5.76, 0.44]]}}, "density": {"method": "The volume that VASP's r²SCAN+rVV10 gave after the learned potential's quench.", "known_error": "It was 4% from the measured density (root mean square) in 45 oxide glasses and dense films.", "g_per_cm3": 7.18}, "thermal_conductivity": {"method": "Calculated by the harmonic theory of Allen and Feldman, in r²SCAN+rVV10 without spin, by our plane-wave PAW DFT code. That relaxed the cell's atoms again at its volume, to 0.003 eV/Å, and found its force constants by perturbation theory, at 500 eV and Γ. They were interpolated to 4×4×4 wavevectors, with the long-ranged forces of the Born charges. A mode's diffusivity sums its couplings to the others by the heat flux, and we gave that sum's delta function a Gaussian's standard deviation of 0.96 meV, which is four spacings of the lower half of the modes. The modes have Bose–Einstein statistics, and the structure is frozen at every temperature. Anharmonicity, the long free paths of sound waves, any electrons' heat and a film's interfaces are left out.", "known_error": "It usually reads low, and it failed its check on films. For about 55 bulk oxide glasses at room temperature, it gave a median 0.8 of the measured value, and 0.65 to 1.1 for eight in ten. About a quarter of those were measured as diffusivities, which we multiplied by our own heat capacities. For 19 oxide and nitride films the median was 0.8 too, but that range was 0.5 to 1.6, and it predicted the changes between one laboratory's films no better than assuming none. In–Zn and In–Ga–Zn oxides read 0.45 to 0.75, and no oxide of Hf or Zr could be checked. Other temperatures are nearly unchecked, and the cold values can be much lower still, as Si₃N₄'s was at 100 K.", "at_300_k_w_per_m_k": 0.738, "along_x_y_and_z_at_300_k_w_per_m_k": [0.758, 0.732, 0.726], "by_temperature_w_per_m_k": {"100 K": 0.4, "150 K": 0.53, "200 K": 0.625, "250 K": 0.692, "300 K": 0.738, "400 K": 0.795, "500 K": 0.827, "600 K": 0.845}}, "dielectric_response": {"method": "Perturbation theory in r²SCAN+rVV10 by our DFT code, on a shifted 2×2×2 mesh, with the ions' part from the harmonic modes at Γ. One soft mode can dominate that part in a cell.", "known_error": "These weren't themselves checked against measurements. In 356 oxide cells both constants were a median 2% above those of a method in VASP, whose static constant erred by about 25% against measured oxides. That one was 1.6 to 1.8 times too high for five of nine films with much La or Zr, and only 0.4 to 0.6 of the four highest measured constants, those of Nb₂O₅, SrTa₂O₆, LaLuO₃ and a bismuth borate.", "electronic_dielectric_constant": 5.63, "static_dielectric_constant": 25.3, "mean_born_charges_e": {"Hf": 4.5, "La": 4.19, "N": -3.29, "O": -2.78, "Zr": 4.8}}, "run_times": ["r²SCAN+rVV10 relaxation, perturbation theory with a field and Allen–Feldman sums in our DFT code (102 atoms): 787 s on 16 vCPUs (AMD EPYC)."]}